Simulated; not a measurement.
{"conductor": "RuAl (CsCl type)", "space_group": "Pm-3m (221)", "shape": "a free-standing (111) film with both faces ending in Al", "atoms_in_the_bare_cut's_repeat": "Al5Ru4", "cover_on_the_upper_face": "Cl", "nominal_thickness_nm_at_r²SCAN's_lattice": 0.78, "series": ["The (111) films of RuAl (CsCl type) with both faces ending in Al, with Cl on the upper face", "Covers on the 0.78 nm (111) film of RuAl (CsCl type) with both faces ending in Al"], "about": "The ballistic conductance counts the channels that are open along the current, with the atoms at rest. It's the most that this perfect periodic structure could pass, with ideal contacts, and isn't a resistivity: a real line conducts far less once it's longer than a mean free path, and roughness can scatter its surface's states most.", "method": "Plane-wave PAW DFT in VASP, in r²SCAN, PBEsol and RPBE, at 450 eV, with the datasets Al, Cl and Ru_pv, about 13 Å of vacuum and no dipole correction. The structure is r²SCAN's, and in PBEsol and RPBE it's scaled evenly to that method's own bulk volume, without being relaxed again. The self-consistent run, which gives the work function, has a Gaussian smearing of 0.06 eV, and k-points that span 60 Å or more. In its fixed potential we took the bands and their slopes at 1549 k-points in r²SCAN, on a mesh that is 3 times as fine near the Fermi level. Our own script then continued each level linearly across its cell of that mesh, found the chemical potential at 300 K, and averaged the number of open channels over the electrons' energies. The bulk's values are calculated likewise, along the same direction. The nominal thickness is that of a layer that holds the conductor's atoms at the bulk's mean volume for an atom. The adsorption energy is over the bare film and half of a molecule of Cl2, at 0 K and with no zero-point energy, so a negative one binds. 1 fΩ m² is 10⁻¹⁵ Ω m², and one quantum is 77.5 µS.", "structure_found_by": "It's a flat cut through the crystal. It keeps r²SCAN's bulk lattice along its plane, in the shortest repeat. PBEsol relaxed all its atoms, both as cut and from a shaken start with no symmetry. The shaken one ended no lower, to within 5 meV, so r²SCAN then relaxed the other. Longer repeats and other packings weren't searched, so it needn't be the lowest form, and a real film might reconstruct or break up. One Cl atom in each repeat was then set on the upper face at 6 places in turn, and the whole film was shaken and relaxed in PBEsol. Those ended up to 0.52 eV apart, and r²SCAN relaxed the lowest, in any symmetry that it nearly had and that cost it no energy. Other coverages, other orders and starts beneath the face weren't tried. The cover has one atom in each repeat of the bare film, or 6.5 per nm². It's perfectly ordered, so it changes the bands but scatters nothing. Its atoms lie 4.2 Å apart, in rows that are 3.7 Å apart and run at 0° to [10-1] and 90° to [1-21]. r²SCAN's relaxation has 0.1 eV of smearing, and k-points that span 40 Å or more. With those it also tried a start with parallel moments and one with mixed signs. No moment of 0.1 μB stayed that lowers the cell by 3 meV, so the final runs start with no spin.", "tests": "Our sums gave free electrons' exact conductance within 1% in one, two and three dimensions, but they can miscount at a node or a small gap, usually upwards, unless the mesh there is very fine. Several metals' bulk conductances are within about 1% of those that a second code, our DFT code, gave by another method, and CoSi's and CuAl2's within 3%. A finer mesh moved most tested bulks' by at most about 1%. In seven films, of Cu, Ru, Mo, NiAl, MoP, CoSi and NbAs, a cutoff of 600 eV, 5 Å more vacuum, denser k-points or a finer mesh for the bands moved r²SCAN's conductance by at most 1.1%, its excess energy by 0.4% and its work function by 0.03 eV (0.7%). ", "lab_check": "The conductance hasn't been checked against measurements. The work functions missed our check, on 24 clean faces of ten elements, in films of 1.5 nm or more, against Derry, Kern and Worth's recommended values (as arXiv:1902.07811 quotes them). On average r²SCAN's were 0.28 eV (5.9%) off, PBEsol's 0.20 eV (4.2%) and RPBE's 0.41 eV (8.7%), mostly too low, where our mark was 5%. Their changes between faces were 38 to 43% off, against a mark of 35%, though about 89% had the right sign.", "results": {"r²SCAN": {"ballistic_conductance_along": {"[10-1]": {"in_quanta_of_2e2_over_h_per_nm_of_width": 6.61, "per_area_of_the_cross_section_per_fOhm_m2": 0.661, "the_bulk's_per_fOhm_m2": 1.36, "over_the_bulk's": 0.486, "over_the_bare_film's": 1.31, "quanta_with_the_chemical_potential_shifted_by_eV": {"-0.2": 5.84, "-0.1": 6.09, "+0.1": 7.06, "+0.2": 7.01}, "conductivity_over_the_bulk's_if_all_states_had_one_lifetime": 0.325}, "[1-21]": {"in_quanta_of_2e2_over_h_per_nm_of_width": 5.28, "per_area_of_the_cross_section_per_fOhm_m2": 0.528, "the_bulk's_per_fOhm_m2": 1.37, "over_the_bulk's": 0.386, "over_the_bare_film's": 1.05, "quanta_with_the_chemical_potential_shifted_by_eV": {"-0.2": 4.91, "-0.1": 4.84, "+0.1": 5.94, "+0.2": 6.05}, "conductivity_over_the_bulk's_if_all_states_had_one_lifetime": 0.247}}, "density_of_states_at_the_chemical_potential_per_eV_and_atom_of_the_conductor": 0.496, "the_bulk's_density_of_states": 0.773, "mean_of_the_two_faces'_work_functions_eV": 4.85, "adsorption_energy_eV_per_atom": -2.66}, "PBEsol": {"lengths_scaled_by": 0.9978, "ballistic_conductance_along": {"[10-1]": {"in_quanta_of_2e2_over_h_per_nm_of_width": 6.54, "per_area_of_the_cross_section_per_fOhm_m2": 0.656, "the_bulk's_per_fOhm_m2": 1.37, "over_the_bulk's": 0.479, "over_the_bare_film's": 1.24, "quanta_with_the_chemical_potential_shifted_by_eV": {"-0.2": 6.78, "-0.1": 6.62, "+0.1": 7.09, "+0.2": 6.99}, "conductivity_over_the_bulk's_if_all_states_had_one_lifetime": 0.293}, "[1-21]": {"in_quanta_of_2e2_over_h_per_nm_of_width": 5.27, "per_area_of_the_cross_section_per_fOhm_m2": 0.528, "the_bulk's_per_fOhm_m2": 1.37, "over_the_bulk's": 0.384, "over_the_bare_film's": 0.986, "quanta_with_the_chemical_potential_shifted_by_eV": {"-0.2": 5.97, "-0.1": 5.18, "+0.1": 6.02, "+0.2": 6.12}, "conductivity_over_the_bulk's_if_all_states_had_one_lifetime": 0.223}}, "density_of_states_at_the_chemical_potential_per_eV_and_atom_of_the_conductor": 0.56, "the_bulk's_density_of_states": 0.794, "mean_of_the_two_faces'_work_functions_eV": 4.82, "adsorption_energy_eV_per_atom": -2.52}, "RPBE": {"lengths_scaled_by": 1.0125, "ballistic_conductance_along": {"[10-1]": {"in_quanta_of_2e2_over_h_per_nm_of_width": 6.52, "per_area_of_the_cross_section_per_fOhm_m2": 0.644, "the_bulk's_per_fOhm_m2": 1.33, "over_the_bulk's": 0.485, "over_the_bare_film's": 1.25, "quanta_with_the_chemical_potential_shifted_by_eV": {"-0.2": 6.5, "-0.1": 6.32, "+0.1": 6.96, "+0.2": 6.86}, "conductivity_over_the_bulk's_if_all_states_had_one_lifetime": 0.31}, "[1-21]": {"in_quanta_of_2e2_over_h_per_nm_of_width": 5.26, "per_area_of_the_cross_section_per_fOhm_m2": 0.52, "the_bulk's_per_fOhm_m2": 1.33, "over_the_bulk's": 0.39, "over_the_bare_film's": 1.01, "quanta_with_the_chemical_potential_shifted_by_eV": {"-0.2": 5.81, "-0.1": 5.0, "+0.1": 5.94, "+0.2": 6.07}, "conductivity_over_the_bulk's_if_all_states_had_one_lifetime": 0.236}}, "density_of_states_at_the_chemical_potential_per_eV_and_atom_of_the_conductor": 0.58, "the_bulk's_density_of_states": 0.855, "mean_of_the_two_faces'_work_functions_eV": 4.73, "adsorption_energy_eV_per_atom": -2.2}}, "agreement_on_the_conductance_per_area": {"[10-1]": {"range_across_methods_as_percent_of_their_mean": 3, "it_is": "below the bulk's in every method"}, "[1-21]": {"range_across_methods_as_percent_of_their_mean": 2, "it_is": "below the bulk's in every method"}}, "inside_the_film": {"about": "In r²SCAN. The shares of the conductance along [10-1] weigh each state by its projections on the atoms' spheres, which favour d orbitals.", "layers": 9, "spacings_of_the_top_layers_in_the_bulk_and_here_A": [[0.861, 0.658], [0.861, 0.977], [0.861, 0.835]], "the_cover": {"atoms_per_nm2": 6.5, "height_over_the_conductor's_highest_atom_A": 1.67, "bonds_within_1.25_times_its_shortest_A": {"Al": [2.24], "Ru": [2.53]}, "percent_of_the_conductance": 2.5}, "percent_of_the_conductance_by_layer_from_the_top": [["Al", 2.2], ["Ru", 31.4], ["Al", 1.4], ["Ru", 14.3], ["Al", 0.6], ["Ru", 14.5], ["Al", 0.9], ["Ru", 29.8], ["Al", 2.6]]}, "structure_in_r²SCAN": {"repeat_A": [[4.2186, 0.0, 0.0], [2.1093, 3.6534, 0.0]], "currents'_directions": {"[10-1]": [1.0, 0.0, 0.0], "[1-21]": [0.0, -1.0, 0.0]}, "atoms_A": [["Al", 2.205, 1.166, 7.645], ["Ru", 4.314, 2.386, 8.288], ["Al", 0.096, -0.052, 9.243], ["Ru", 2.205, 1.163, 10.084], ["Al", 4.314, 2.383, 10.923], ["Ru", 0.096, -0.059, 11.787], ["Al", 2.205, 1.149, 12.622], ["Ru", 4.314, 2.413, 13.599], ["Al", 0.096, -0.062, 14.258], ["Cl", 0.096, 1.432, 15.927]]}, "run_times": ["r²SCAN relaxation of a bulk crystal, in VASP, 3 runs (1 to 2 atoms): 12 to 28 s each on 16 vCPUs (AMD EPYC).", "r²SCAN bands of a bulk crystal, in VASP (2 atoms): 431 s on 16 vCPUs (Intel Xeon).", "PBEsol relaxation of a bulk crystal, in VASP, 4 runs (1 to 2 atoms): 6 to 12 s each on 16 vCPUs (AMD EPYC, Intel Xeon).", "PBEsol bands of a bulk crystal, in VASP (2 atoms): 132 s on 16 vCPUs (Intel Xeon).", "RPBE relaxation of a bulk crystal, in VASP, 4 runs (1 to 2 atoms): 6 to 16 s each on 16 vCPUs (AMD EPYC).", "RPBE bands of a bulk crystal, in VASP (2 atoms): 176 s on 16 vCPUs (Intel Xeon).", "PBEsol relaxation of a film, in VASP, 9 runs (9 to 10 atoms): 69 to 1,402 s each on 16 vCPUs (AMD EPYC, Intel Xeon).", "r²SCAN relaxation of a film, in VASP, 2 runs (9 to 10 atoms): 207 to 1,160 s each on 16 vCPUs (AMD EPYC, Intel Xeon).", "r²SCAN single point of a film, in VASP, 5 runs (9 to 10 atoms): 152 to 564 s each on 16 vCPUs (AMD EPYC).", "r²SCAN bands of a film, in VASP, 2 runs (9 to 10 atoms): 3,123 to 6,986 s each on 16 vCPUs (AMD EPYC).", "r²SCAN single point of a bulk crystal, in VASP, 2 runs (1 to 2 atoms): 20 to 91 s each on 16 vCPUs (AMD EPYC).", "PBEsol bands of a film, in VASP, 2 runs (9 to 10 atoms): 1,293 to 2,886 s each on 16 vCPUs (AMD EPYC).", "PBEsol single point of a bulk crystal, in VASP, 2 runs (1 to 2 atoms): 5 to 25 s each on 16 vCPUs (AMD EPYC, Intel Xeon).", "RPBE bands of a film, in VASP, 2 runs (9 to 10 atoms): 1,916 to 3,705 s each on 16 vCPUs (AMD EPYC).", "RPBE single point of a bulk crystal, in VASP, 2 runs (1 to 2 atoms): 37 to 47 s each on 16 vCPUs (AMD EPYC).", "r²SCAN relaxation of a molecule, in VASP, 2 runs (2 atoms): 20 to 36 s each on 16 vCPUs (Intel Xeon).", "r²SCAN single point of a molecule, in VASP (2 atoms): 18 s on 16 vCPUs (AMD EPYC).", "PBEsol single point of a film, in VASP (9 atoms): 65 s on 16 vCPUs (AMD EPYC).", "PBEsol relaxation of a molecule, in VASP, 2 runs (2 atoms): 10 to 11 s each on 16 vCPUs (Intel Xeon).", "PBEsol single point of a molecule, in VASP (2 atoms): 6 s on 16 vCPUs (Intel Xeon).", "RPBE single point of a film, in VASP (9 atoms): 64 s on 16 vCPUs (AMD EPYC).", "RPBE relaxation of a molecule, in VASP, 2 runs (2 atoms): 8 to 14 s each on 16 vCPUs (AMD EPYC).", "RPBE single point of a molecule, in VASP (2 atoms): 9 s on 16 vCPUs (AMD EPYC)."]}